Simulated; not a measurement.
{"formula": "NbMnRuIr", "space_group": "F-43m", "property": "Mössbauer parameters", "of": {"nucleus": "99Ru"}, "method": {"name": "r²SCAN", "program": "dft", "known_error": "In our tests its isomer shifts missed 11 measured ones by 0.06 mm/s on average, of a range of 1.9."}, "notes": ["The parameters are for atoms at rest. Velocities are for the γ ray of 89.4 keV.", "The hyperfine field rests on the calculated magnetic order, leaves out its orbital and dipolar parts, which can be as large, and isn't given as a value. In our tests on two oxides, with parallel spins, it was 0.9 and 2.9 times the measured one.", "The isomer shift is against Ru metal, from the density at the nucleus by a straight line that is fitted to the measured shifts of 11 sites. Four of those are complex ions, which we calculated in salts of our own choice.", "The values leave out spin–orbit coupling.", "The remaining notes are on the crystal's structure and ground state.", "r²SCAN can give a metal moments that are too large, or that the real one lacks, and can choose the wrong order."], "structure": {"cell": {"a": 6.221}, "sites": [["Nb", "4a", 0, 0, 0], ["Mn", "4b", 0.5, 0.5, 0.5], ["Ru", "4c", 0.25, 0.25, 0.25], ["Ir", "4d", 0.75, 0.75, 0.75]], "relaxed_in": "r²SCAN", "starting_structure": "a calculated one from the Alexandria database"}, "values": {"sites": {"Ru": {"isomer_shift_mm_per_s": -0.24, "quadrupole_coupling_mm_per_s": 0, "contact_hyperfine_field_T": null}}}, "ground_state": {"method": "r²SCAN", "program": "dft", "energy_above_hull_meV_per_atom": 0, "magnetic_order": "ferromagnetic"}, "notes_on_the_results": {"notes": ["At Ru the calculation gives a contact hyperfine field of −31.0 T, counted as positive along the crystal's net spin moment.", "By Löwdin's projections, Ru's d orbitals hold 7.46 electrons. These counts move charge from anions to cations, so they compare only between sites with like neighbours, and to about 0.03 electron."]}, "run_times": {"this_property": ["r²SCAN single point with electric field gradients (4 atoms, 26×26×26 k-mesh, spin-polarised): 50 s on 16 vCPUs (AMD EPYC).", "r²SCAN single point with electric field gradients (4 atoms, 19×19×19 k-mesh, spin-polarised): 86 s on 4 vCPUs (AMD EPYC).", "r²SCAN single point (4 atoms, 15×15×15 k-mesh, spin-polarised): 48 s on 4 vCPUs (AMD EPYC).", "Together these used 22 vCPU-minutes."]}}